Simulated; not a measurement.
{"formula": "Ti9Co2Ru18B8", "space_group": "P4/mbm", "property": "Mössbauer parameters", "of": {"nucleus": "99Ru"}, "method": {"name": "r²SCAN", "program": "dft", "known_error": "In our tests its isomer shifts missed 11 measured ones by 0.06 mm/s on average, of a range of 1.9."}, "notes": ["The parameters are for atoms at rest. Velocities are for the γ ray of 89.4 keV. The coupling is eQVzz, for the excited level's tabulated quadrupole moment Q of +231 mb (Stone, IAEA, INDC(NDS)-0833, 2021). A site's number counts its element's sites in the structure's order.", "The hyperfine field rests on the calculated magnetic order, leaves out its orbital and dipolar parts, which can be as large, and isn't given as a value. In our tests on two oxides, with parallel spins, it was 0.9 and 2.9 times the measured one.", "The isomer shift is against Ru metal, from the density at the nucleus by a straight line that is fitted to the measured shifts of 11 sites. Four of those are complex ions, which we calculated in salts of our own choice. We haven't compared this nucleus's calculated couplings with measured ones.", "The gradients are those of the magnetic state, whose order, uneven filling of the orbitals or slight distortion can give a site a gradient or an asymmetry that the structure's symmetry forbids.", "The remaining notes are on the crystal's structure and ground state.", "r²SCAN puts the magnetic metals Cr, Fe and Co too low in energy beside many of their compounds, so one that has been made can seem unstable, most of all where that element is among its competing phases.", "r²SCAN can give a metal moments that are too large, or that the real one lacks, and can choose the wrong order."], "structure": {"cell": {"a": 17.491, "c": 2.981}, "sites": [["Ti", "2a", 0, 0, 0], ["Ti", "4g", 0.1714, 0.6714, 0], ["Ti", "4g", 0.3018, 0.8018, 0], ["Ti", "8i", 0.0353, 0.812, 0], ["Co", "4g", 0.0473, 0.5473, 0], ["Ru", "4h", 0.4187, 0.9187, 0.5], ["Ru", "8j", 0.0516, 0.669, 0.5], ["Ru", "8j", 0.069, 0.0985, 0.5], ["Ru", "8j", 0.0813, 0.2552, 0.5], ["Ru", "8j", 0.1679, 0.7892, 0.5], ["B", "8i", 0.0371, 0.3353, 0], ["B", "8i", 0.1211, 0.1697, 0]], "relaxed_in": "r²SCAN", "starting_structure": "a calculated one from the Materials Project"}, "values": {"sites": {"Ru1": {"isomer_shift_mm_per_s": -0.34, "quadrupole_coupling_mm_per_s": 0.47, "Vzz_1e21_V_per_m2": 6.05, "asymmetry": 0.73, "Vzz_axis": "at right angles to c", "contact_hyperfine_field_T": null}, "Ru2": {"isomer_shift_mm_per_s": -0.11, "quadrupole_coupling_mm_per_s": -0.28, "Vzz_1e21_V_per_m2": -3.59, "asymmetry": 0.37, "Vzz_axis": "at right angles to c", "contact_hyperfine_field_T": null}, "Ru3": {"isomer_shift_mm_per_s": -0.08, "quadrupole_coupling_mm_per_s": 0.05, "Vzz_1e21_V_per_m2": 0.62, "asymmetry": 0.29, "Vzz_axis": "at right angles to c", "contact_hyperfine_field_T": null}, "Ru4": {"isomer_shift_mm_per_s": -0.11, "quadrupole_coupling_mm_per_s": -0.59, "Vzz_1e21_V_per_m2": -7.68, "asymmetry": 0.36, "Vzz_axis": "at right angles to c", "contact_hyperfine_field_T": null}, "Ru5": {"isomer_shift_mm_per_s": -0.08, "quadrupole_coupling_mm_per_s": 0.09, "Vzz_1e21_V_per_m2": 1.13, "asymmetry": 0.29, "Vzz_axis": "along c", "contact_hyperfine_field_T": null}}, "mean_isomer_shift_mm_per_s": -0.12}, "ground_state": {"method": "r²SCAN", "program": "dft", "energy_above_hull_meV_per_atom": 24, "magnetic_order": "ferromagnetic"}, "notes_on_the_results": {"notes": ["At Ru1 the calculation gives a contact hyperfine field of −17.4 T, counted as positive along the crystal's net spin moment.", "At Ru2 the calculation gives a contact hyperfine field of −14.2 T, counted as positive along the crystal's net spin moment.", "At Ru3, a coarser mesh of k-points changes the quadrupole coupling by 0.01 mm/s.", "At Ru3 the calculation gives a contact hyperfine field of −0.6 T, counted as positive along the crystal's net spin moment.", "At Ru4 the calculation gives a contact hyperfine field of −2.3 T, counted as positive along the crystal's net spin moment.", "At Ru5, a coarser mesh of k-points changes the quadrupole coupling by 0.01 mm/s.", "At Ru5 the calculation gives a contact hyperfine field of −1.4 T, counted as positive along the crystal's net spin moment.", "By Löwdin's projections, Ru1's d orbitals hold 7.29 electrons, and dxy + dx²−y² − (dxz + dyz)/2 − dz² is −0.17, with z along the axis of Vzz; Ru2's d orbitals hold 7.35 electrons, and dxy + dx²−y² − (dxz + dyz)/2 − dz² is +0.02, with z along the axis of Vzz; Ru4's d orbitals hold 7.28 electrons, and dxy + dx²−y² − (dxz + dyz)/2 − dz² is +0.10, with z along the axis of Vzz. These counts move charge from anions to cations, so they compare only between sites with like neighbours, and to about 0.03 electron. A positive imbalance makes Vzz more positive, but uneven p orbitals, which aren't counted, often outweigh it."]}, "run_times": {"this_property": ["r²SCAN single point with electric field gradients, 2 runs (74 atoms, spin-polarised): 11 min (56 k-points) and 18 min (153 k-points) on 16 vCPUs (Intel Xeon).", "r²SCAN single point (74 atoms, 96 k-points, spin-polarised): 11 min on 16 vCPUs (AMD EPYC).", "Together these used 11 vCPU-hours."]}}